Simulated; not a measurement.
{"formula": "FeIr3", "space_group": "I4/mmm", "property": "surface energy and work function", "of": {"face": "(1 0 1)", "termination": "half a plane of Fe, with Ir at 0.85 Å beneath it as cut"}, "method": {"name": "r²SCAN on a slab", "program": "dft", "known_error": "In our r²SCAN tests on four faces of Fe and Ni, work functions were 0.25 to 1.0 eV too low, and Fe's mean surface energy matched measurement; other magnets' are untested."}, "notes": ["The slab was started in the crystal's magnetic order, and no other was tried at the face.", "The surface stress is rough: in our test on one face of a metal, it went from 0.8 to 1.9 N/m with the mesh and the thickness.", "The moments are sizes, for each element's outermost atoms, however deep those lie. Each is within a sphere whose radius is about 0.4 of its atom's shortest bond, so a change in that bond at the face changes the value by that alone.", "The cut leaves half of one plane on each side, and a face that ends in a whole plane can have very different values.", "The cut breaks 37.1 Fe–Ir (2.69 to 2.70 Å) and 24.7 Ir–Ir (2.69 to 2.70 Å) bonds per nm², for the two new faces together.", "The slab is bare and stoichiometric. A learned potential (PET-OMat) chose its cut and starting positions, from which r²SCAN relaxed it. A reconstruction may have been missed, and no other thickness was tried.", "The values leave out spin–orbit coupling.", "The remaining notes are on the crystal's structure and ground state.", "r²SCAN puts the magnetic metals Cr, Fe and Co too low in energy beside many of their compounds, so one that has been made can seem unstable, most of all where that element is among its competing phases.", "r²SCAN can give a metal moments that are too large, or that the real one lacks, and can choose the wrong order."], "caution": "The crystal's structure or ground state is in some doubt; see the notes after the results.", "structure": {"cell": {"a": 3.813, "c": 7.587}, "sites": [["Fe", "2a", 0, 0, 0], ["Ir", "2b", 0, 0, 0.5], ["Ir", "4d", 0, 0.5, 0.25]], "relaxed_in": "r²SCAN", "starting_structure": "a calculated one from the Materials Project", "slab": {"atoms": 24, "thickness_A": 10.2, "surface_cell": {"a": 4.65, "b": 7.12, "gamma": 102.4}}}, "values": {"surface_energy_J_per_m2": 2.92, "work_function_eV": 4.62, "tensile_surface_stress_averaged_over_directions_N_per_m": 2.5, "outer_atoms_move_out_from_slab_middle_A": {"Fe": -0.2}, "moment_within_spheres_of_topmost_atoms_μB": {"Fe": 3.33}, "their_moment_within_spheres_in_the_crystal_μB": {"Fe": 3.22}}, "ground_state": {"method": "r²SCAN", "program": "dft", "energy_above_hull_meV_per_atom": 16, "magnetic_order": "ferromagnetic"}, "notes_on_the_results": {"notes": ["Another cut of this face gives 2.92 J/m², as the mean of its two sides.", "The remaining notes are on the crystal's structure and ground state.", "A non-collinear magnetic order, of which none was calculated, is likely to be lower."]}, "run_times": {"this_property": ["The learned potential PET-OMat, first guess at the structure, which DFT may not use (4 atoms): 9 s on 4 vCPUs (AMD EPYC).", "The learned potential PET-OMat, screening and relaxations of candidate slabs, 3 runs (at most 96 atoms): from 24 s (1 face) to 86 s (13 faces) on 16 vCPUs (AMD EPYC), summing to 2.2 min.", "r²SCAN relaxation in a fixed cell, 4 runs (spin-polarised, cell with vacuum): from 21 s (12 atoms, 100 k-points, 4 steps) to 91 s (24 atoms, 48 k-points, 5 steps) on 16 vCPUs (AMD EPYC), summing to 3.1 min.", "r²SCAN single point, 5 runs (spin-polarised): from 21 s (12 atoms, 225 k-points, cell with vacuum) to 1.7 min (24 atoms, 96 k-points, cell with vacuum) on 16 vCPUs (AMD EPYC), summing to 4.6 min.", "r²SCAN single point, 3 runs (4 atoms, spin-polarised): from 72 s (4,050 k-points) to 2.0 min (3,960 k-points) on 4 vCPUs (AMD EPYC), summing to 4.5 min.", "Together these used 3.0 vCPU-hours.", "These runs were for 4 cuts of its faces together."]}}